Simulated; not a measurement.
{"formula": "Mg3IrO6", "space_group": "R-3", "property": "lattice thermal conductivity", "of": {"temperature_K": 300}, "method": {"name": "the phonons' Boltzmann equation with three-phonon, four-phonon and isotope scattering but none by spins, and wave-like tunnelling between branches, on forces from r²SCAN", "program": "The DFT code, phono3py 4.13 and FourPhonon 1.3, with our own scripts for the force constants", "known_error": "In our test of r²SCAN near 300 K on 44 crystals that are bonded in three dimensions, it lay typically 13% above single crystals' measured values and 50% above polycrystals', and one in ten was off by a factor of 2. None of those was a metal or a magnet, or held hydrogen."}, "notes": ["The crystal is taken as perfectly ordered, and any mixing of its elements on one kind of site, as in a solid solution, would usually lower the conductivity, and greatly if their masses differ widely.", "The conductivity is a mean over directions, for the perfect lattice as it is at 0 K, whether or not that survives to this temperature.", "The force constants were fitted to the forces in 70 randomly displaced supercells, with Born charges found by perturbation theory with PBEsol+U, on the crystal as relaxed in that, with a U of 2.5 eV on Ir.", "The forces are those of the ferrimagnetic state that was calculated, at 0 K. Heat that the spins carry is left out, and so is their scattering of phonons. That scattering would lower the lattice's part, above all where the spins are disordered. In our test at 300 K, MnF₂, MnO and MnTe, and NiO and Fe₂O₃ with a U, came out at 0.7 to 1.4 times their measured conductivities, but Cr₂O₃ at 3.4 times.", "The strongest bonds set the cubic forces' share, which says little of a loosely held atom.", "The carriers' medians are weighted by the heat that each mode carries, and that of the free path needn't be the product of the other two. These medians follow whichever modes still carry the heat, so more scattering can raise them.", "Branches are counted from the lowest at each wavevector.", "The phonons' mesh has 375 wavevectors, and a listed mode's share of the heat is that of all its equivalent wavevectors together. The modes nearest Γ also stand for the longer waves that the mesh misses, so their shares, and those of the lowest frequencies, depend on the mesh.", "Tunnelling between branches is in the conductivity, and is left out of the shares of the heat and of the medians.", "The grains' walls are taken to scatter every phonon. The values by axis within one grain have the bulk crystal's tunnelling.", "An element's sites are numbered in the order in which the structure lists them.", "The heat capacity and the diffusivity too are the vibrations' alone.", "Wavevectors q are in the reciprocal axes of the conventional cell.", "The values leave out spin–orbit coupling.", "The remaining notes are on the crystal's structure and ground state.", "With spin–orbit coupling a gap in r²SCAN is usually too narrow, so it needn't be nearer the real one than the gap without.", "The magnetic orders were compared without spin–orbit coupling, which is strong on Ir, and can change which is lowest.", "r²SCAN can choose the wrong magnetic order, or give one to a crystal that really has none."], "caution": "The crystal's structure or ground state is in some doubt; see the notes after the results.", "structure": {"cell": {"a": 8.581, "c": 10.18}, "sites": [["Mg", "18f", 0.0423, 0.2676, 0.2072], ["Ir", "3a", 0, 0, 0], ["Ir", "3b", 0, 0, 0.5], ["O", "18f", 0.0239, 0.1867, 0.8837], ["O", "18f", 0.024, 0.2005, 0.3991]], "relaxed_in": "r²SCAN", "starting_structure": "a calculated one from the Alexandria database"}, "values": {"conductivity_W_per_m_K": 5.4, "conductivity_by_axis_W_per_m_K": {"a": 5.6, "b": 5.6, "c": 5.1}, "isotopically_pure_conductivity_W_per_m_K": 5.5, "conductivity_in_100_nm_grains_W_per_m_K": 3.8, "conductivity_by_axis_within_one_100_nm_grain_W_per_m_K": {"a": 3.9, "b": 3.9, "c": 3.5}, "frequency_below_which_heat_is_carried_in_100_nm_grains_cm-1": {"50%": 77, "90%": 247}, "percent_of_heat_by_the_lowest_three_branches_in_100_nm_grains": 71, "lattice_thermal_diffusivity_mm2_per_s": 1.9, "isochoric_heat_capacity_MJ_per_m3_K": 2.87, "heat_carriers": {"median_free_path_nm": 42, "median_speed_km_per_s": 3.3, "median_lifetime_ps": 12, "percent_of_heat_capacity_that_carries_half_the_heat": 0.55}, "frequency_below_which_heat_is_carried_cm-1": {"50%": 68, "90%": 184}, "percent_of_heat_by_frequency_cm-1": {"0 to 50": 31, "50 to 100": 47, "100 to 150": 11, "150 to 200": 2, "200 to 250": 2, "250 to 300": 2, "over 300": 4}, "percent_of_heat_by_branch": {"1": 21, "2": 37, "3": 22, "4": 3, "5": 4, "6": 2, "7 to 60": 11}, "modes_that_carry_the_most_heat": [{"branch": 2, "at": "q = (1/5, 0, 0)", "equivalent_wavevectors": 6, "frequency_cm-1": 36, "speed_km_per_s": 3.9, "lifetime_ps": 59, "percent_of_heat": 11.1}, {"branch": 3, "at": "q = (1/5, 0, 0)", "equivalent_wavevectors": 6, "frequency_cm-1": 58, "speed_km_per_s": 6.1, "lifetime_ps": 12, "percent_of_heat": 5.9}, {"branch": 3, "at": "q = (0, 1/5, 1/5)", "equivalent_wavevectors": 6, "frequency_cm-1": 72, "speed_km_per_s": 6.1, "lifetime_ps": 12, "percent_of_heat": 4.4}, {"branch": 1, "at": "q = (0, 0, 1/5)", "equivalent_wavevectors": 2, "frequency_cm-1": 24, "speed_km_per_s": 3.6, "lifetime_ps": 72, "percent_of_heat": 2.8}, {"branch": 2, "at": "q = (0, 0, 1/5)", "equivalent_wavevectors": 2, "frequency_cm-1": 24, "speed_km_per_s": 3.6, "lifetime_ps": 72, "percent_of_heat": 2.8}, {"branch": 3, "at": "q = (1/5, 0, 1/5)", "equivalent_wavevectors": 6, "frequency_cm-1": 70, "speed_km_per_s": 6.0, "lifetime_ps": 7.8, "percent_of_heat": 2.8}, {"branch": 1, "at": "q = (1/5, 0, 1/5)", "equivalent_wavevectors": 6, "frequency_cm-1": 37, "speed_km_per_s": 3.3, "lifetime_ps": 24, "percent_of_heat": 2.6}, {"branch": 2, "at": "q = (1/5, 0, 1/5)", "equivalent_wavevectors": 6, "frequency_cm-1": 41, "speed_km_per_s": 3.8, "lifetime_ps": 16, "percent_of_heat": 2.3}], "heat_capacity_weighted_anharmonic_linewidth_percent_of_frequency": 2.5, "cubic_forces_at_classical_thermal_displacements_percent_of_harmonic": 16, "four_phonon_percent_of_heat_carrying_phonons_scattering": 5, "tunnelling_percent_of_conductivity": 11}, "ground_state": {"method": "r²SCAN", "program": "dft", "energy_above_hull_meV_per_atom": 27, "magnetic_order": "ferrimagnetic"}, "notes_on_the_results": {"notes": ["The conductivity would be 5% higher without four-phonon scattering, and unchanged in the relaxation-time approximation.", "Our own correction for the longest sound waves, which phono3py's mesh samples poorly, gives 15% of the conductivity.", "Tunnelling isn't calculated again for the mean values without four-phonon scattering, with one isotope of each element and in grains, but is held at 0.61 W/(m K).", "By the fitted force constants, the lowest optical mode at Γ is 119 cm⁻¹, moving the atoms mostly perpendicular to c, with 76% of its kinetic energy on Ir (39% on Ir1 and 36% on Ir2), 14% on O and 11% on Mg; and the lowest mode of the waves that double the cell, at q = (1/2, 0, 1/2), is 85 cm⁻¹, with 63% of its kinetic energy on Ir (63% on Ir2), 20% on O (17% on O2) and 18% on Mg.", "A separate calculation of its harmonic spectrum, by frozen waves, found no imaginary mode at its own wavevectors.", "The remaining notes are on the crystal's structure and ground state.", "Its opposed Ir moments are equal, as in an antiferromagnet, and it counts as ferrimagnetic only because no symmetry relates their sites.", "Without a U, the gap in r²SCAN of a compound with moments on an open d shell can be several times too narrow."]}, "run_times": {"this_property": ["Drawing of randomly displaced supercells: 2 s on 4 vCPUs (AMD EPYC).", "r²SCAN single point, 74 runs (spin-polarised): from 14 s (60 atoms, 2×2×2 k-mesh) to 97 s (100 atoms, 18 k-points) on 16 vCPUs (AMD EPYC), summing to 36 min.", "PBEsol+U single point (20 atoms, 54 k-points, spin-polarised): 12 s on 4 vCPUs (AMD EPYC).", "PBEsol+U single point, 2 runs (20 atoms, spin-polarised): 7 s (196 k-points) and 9 s (6×6×6 k-mesh) on 16 vCPUs (AMD EPYC).", "PBEsol+U relaxation (20 atoms, 108 k-points, spin-polarised, 4 steps): 7 s on 16 vCPUs (AMD EPYC).", "PBEsol+U single point with band energies, 3 runs (20 atoms, 196 k-points, spin-polarised): from 8 s (bands at 7 k-points) to 15 s (bands at 114 k-points) on 16 vCPUs (AMD EPYC), summing to 32 s.", "PBEsol+U DFPT permittivity and Born charges with their ground state (20 atoms, 196 k-points, 448-point k-mesh for the field's response in a reduced basis, spin-polarised): 7.5 min on 32 vCPUs (AMD EPYC).", "phono3py and FourPhonon, phonon Boltzmann transport with three-phonon scattering and randomly sampled four-phonon processes, after a fit of force constants to given forces (20 atoms, 375 three-phonon q-points): 5.0 min on 16 vCPUs (AMD EPYC).", "Together these used 15 vCPU-hours."]}}